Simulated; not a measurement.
{"formula": "Hf4TaC5", "space_group": "R-3m", "property": "surface energy and work function", "of": {"face": "(1 0 -1 10)", "termination": "Hf4TaC5, with Hf4TaC5 at 2.30 Å beneath it as cut"}, "method": {"name": "r²SCAN on a slab", "program": "dft", "known_error": "In our r²SCAN tests, work functions were 0.2 eV too low on average and up to 0.7 (37 faces of 16 crystals), and five elements' mean surface energies within 21% of measurement; compounds' are untested."}, "notes": ["The surface stress is rough: in our test on one face of a metal, it went from 0.8 to 1.9 N/m with the mesh and the thickness.", "The cut breaks 26.4 Hf–Hf (3.25 to 3.27 Å), 15.1 Hf–C (2.29 to 2.33 Å), 7.6 Hf–Ta (3.23 Å), 3.8 Ta–C (2.26 Å) and 3.8 Ta–Ta (3.25 Å) bonds per nm², for the two new faces together.", "The slab is bare and stoichiometric. A learned potential (PET-OMat) chose its cut and starting positions, from which r²SCAN relaxed it. A reconstruction may have been missed, and no other thickness was tried.", "The values leave out spin–orbit coupling.", "The remaining notes are on the crystal's structure and ground state.", "Another structure of this formula, one from Alexandria in space group I4/m, lies 9 meV per atom below the crystal."], "values": {"surface_energy_J_per_m2": 1.77, "work_function_eV": 3.75, "tensile_surface_stress_averaged_over_directions_N_per_m": 3.3, "outer_atoms_move_out_from_slab_middle_A": {"C": {"least": -0.07, "greatest": 0.05}, "Hf": -0.07, "Ta": -0.24}}, "structure": {"cell": {"a": 3.252, "c": 39.891}, "sites": [["Hf", "6c", 0, 0, 0.2002], ["Hf", "6c", 0, 0, 0.3993], ["Ta", "3a", 0, 0, 0], ["C", "3b", 0, 0, 0.5], ["C", "6c", 0, 0, 0.099], ["C", "6c", 0, 0, 0.302]], "relaxed_in": "r²SCAN", "starting_structure": "a calculated one, made by putting other elements into a structure from the Materials Project or the Crystallography Open Database and relaxing it with the learned potential PET-OMat", "slab": {"atoms": 50, "thickness_A": 11.5, "surface_cell": {"a": 3.25, "b": 16.28, "gamma": 90.0}}}, "ground_state": {"method": "r²SCAN", "program": "dft", "energy_above_hull_meV_per_atom": 12, "magnetic_order": "none"}, "run_times": {"this_property": ["The learned potential PET-OMat, first guess at the structure, which DFT may not use (10 atoms): 7 s on 4 vCPUs (Intel Xeon).", "The learned potential PET-OMat, screening and relaxations of candidate slabs, 3 runs (at most 112 atoms): from 29 s (1 face) to 2.1 min (14 faces) on 16 vCPUs (AMD EPYC), summing to 3.5 min.", "r²SCAN relaxation in a fixed cell, 6 runs (cell with vacuum): from 13 s (10 atoms, 144 k-points, 5 steps) to 3.4 min (80 atoms, 18 k-points, 6 steps) on 16 vCPUs (AMD EPYC), summing to 7.6 min.", "r²SCAN single point, 10 runs: from 18 s (10 atoms, 1,445 k-points) to 3.4 min (80 atoms, 45 k-points, cell with vacuum) on 16 vCPUs, summing to 12 min.", "r²SCAN single point (10 atoms, 289 k-points, cell with vacuum): 15 s on 4 vCPUs (AMD EPYC).", "Together these used 6.2 vCPU-hours.", "These runs were for 6 cuts of its faces together."]}}